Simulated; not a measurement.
{"material": "Pn-3m SiC₂N₄(111), distorted by relaxation, on monolayer HfS₂", "what": "A dielectric film's permittivity, and the inverse capacitance of its ideal interface, calculated in r²SCAN+rVV10", "check_against_measurements": "The interface capacitance from this method failed its check against measurements, so it is only an ideal, abrupt interface's and shouldn't be taken for a real device's. On six measured capacitors it did worse than guessing, being about 60 m²/F too low for two of amorphous Al₂O₃, for which sapphire stood in, and from 7 too low to 9 too high for the others. The permittivities were far better than guessing, but also missed the bars that were set beforehand: the static one through a few crystals with soft modes, and the electronic one narrowly.", "cell": {"method": "Both lattices are from r²SCAN+rVV10 in VASP, and the channel is strained to fit the film. This is the pair's smallest fit, whose faces needn't be those that would grow. The learned potential PET-MAD, with D3's dispersion, relaxed 32 placings and chose the endings and how the two lie, on a thicker channel that was then cut to one layer. r²SCAN+rVV10 in our DFT code then relaxed the stack to 0.01 eV/Å, within any symmetry that it nearly had, and with the channel's furthest plane of atoms held where that potential left it. The DFT runs have no spin. It wasn't searched for unstable modes, and nothing tests whether the two would react.", "film": {"bulk_lattice_lengths_A": [6.639, 6.639, 6.639], "atoms": 84, "thickness_between_outer_atoms_A": 18.2, "plane_at_the_interface_before_relaxing": "1 Si and 1 N"}, "channel": {"bulk_lattice_lengths_A": [3.63, 3.63, 5.885], "atoms": 21, "thickness_between_outer_atoms_A": 3.1, "plane_at_the_interface_before_relaxing": "7 S", "strain_in_the_plane": "−2.2% and −2.2%"}, "shortest_distance_across": "2.08 Å, from the channel's Hf to the film's N"}, "warnings": ["The film meets the channel with a bare cut of its crystal, whose atoms lack neighbours. A real, passivated face may lie further off, and each Å of vacuum adds 11.3 m²/F.", "Some of these results are doubtful; see the notes after them."], "with_frozen_ions": {"method": "r²SCAN+rVV10, with electrons and then holes drawn in by a charged sheet over the film. The ions are frozen.", "program": "our DFT code", "no_value": "The gate changed the filling of the film's own levels by more than our limit, which is 2% of the added carriers, with both electrons and holes. That says nothing of a real stack's leakage, since this functional's gaps are too narrow and the levels may belong to the film's cut faces."}, "bulk_crystal": {"method": "The dielectric response of the film's bulk crystal in r²SCAN+rVV10, along the film's normal, at 0 K and in a fixed cell", "program": "our DFT code", "known_error": "Against measurements, the electronic value was 5% too high on average (41 crystals). The static one was a median of 5% off (43), but up to 60% too high where a mode is soft, and over three times too high in rutile.", "why_null": "The crystal has an unstable mode at 0 K, and so no static permittivity.", "pressure_at_this_lattice_GPa": -0.1, "static_permittivity": null, "electronic_permittivity": 2.49}, "structure": {"about": "As relaxed above. The first 84 atoms are the film's.", "cell_in_the_plane_A": [[9.39, 0.0], [-4.695, 8.132]], "symbols": "N Si N N N C C C C N N N Si N N Si N N N C C C C N N N Si N N Si N N N C C C C N N N Si N N Si N N N C C C C N N N Si N N Si N N N C C C C N N N Si N N Si N N N C C C C N N N Si N S Hf S S Hf S S Hf S S Hf S S Hf S S Hf S S Hf S", "positions_A": "-3.96 5.51 28.33; 2.99 2.71 27.85; 4.52 2.37 28.40; 1.91 1.60 28.46; 2.48 4.28 27.96; -2.91 5.74 27.86; 5.55 1.75 28.26; 0.83 1.08 28.55; 2.57 5.47 28.17; 6.60 1.18 28.16; -0.22 0.51 28.71; 2.52 6.65 28.38; 3.09 8.15 27.88; -1.75 5.99 27.33; -5.96 8.12 26.21; -1.72 6.36 25.74; -0.34 5.88 24.88; -3.12 5.90 24.85; -1.68 8.13 25.52; -1.59 -0.32 25.09; 0.57 5.09 24.85; -4.15 5.31 25.02; 3.01 1.14 25.74; 1.46 4.28 24.72; 4.16 4.76 25.11; 3.00 2.38 26.04; 2.99 3.63 24.77; -1.91 -0.62 23.97; 3.30 2.74 23.37; -1.65 -0.82 22.32; -4.75 6.86 22.03; 2.04 6.08 21.73; -2.02 0.62 21.52; 3.65 2.90 22.22; -3.75 6.25 21.77; 0.97 5.55 21.60; -1.99 1.83 21.54; -2.70 5.70 21.54; -0.06 4.94 21.47; -2.03 3.03 21.54; -1.62 4.56 20.96; 4.05 2.98 21.09; -1.69 4.57 19.27; 3.82 3.21 19.42; 4.87 2.19 18.59; 2.22 2.86 19.02; 4.15 4.81 19.03; -1.21 4.34 18.19; 5.98 1.75 18.41; 1.23 2.18 19.11; 3.96 5.99 18.92; 7.05 1.28 18.15; 0.19 1.56 19.23; 3.79 7.18 18.83; -0.80 0.61 18.23; -0.74 4.11 17.11; -0.10 0.60 16.69; -0.58 4.04 15.43; 1.01 3.64 15.04; -1.62 2.89 14.76; -0.94 5.54 14.74; -0.06 0.23 15.54; 2.03 3.01 15.06; -2.67 2.30 14.83; 3.76 -1.39 14.73; 3.10 2.45 15.09; 5.72 1.64 14.90; 3.68 -0.19 14.69; 4.15 1.38 14.30; 0.05 -0.15 14.41; 4.08 1.58 12.64; 4.66 8.10 12.73; -3.67 6.96 12.09; 3.08 7.77 12.22; 0.41 1.52 12.23; 4.38 2.12 11.59; -2.55 6.58 11.86; 2.20 7.00 11.97; 0.19 2.67 11.97; -1.45 6.17 11.61; 1.29 6.24 11.74; -0.01 3.83 11.71; -0.04 5.40 11.19; 4.65 2.62 10.53; -1.97 5.77 6.02; -0.69 7.41 7.45; 0.00 5.38 8.99; 4.14 4.40 6.29; 5.38 6.17 7.48; 6.27 4.47 9.12; 6.47 2.29 6.28; -1.41 3.77 7.45; -0.72 1.88 8.96; 0.65 3.48 6.02; 2.10 4.96 7.44; 2.32 3.14 9.11; 3.48 1.32 6.29; 4.69 2.67 8.45; 5.48 0.38 9.11; 1.32 6.90 6.02; 7.37 0.33 7.48; 3.39 6.52 8.96; 4.69 8.09 6.00; 1.32 1.52 7.48; -2.68 7.76 8.95"}, "notes_on_the_results": {"warnings": ["In the film's middle, bonds have changed by 0.01 Å rms and the spacing by −12.8%. So it is no longer quite the named crystal."]}, "run_times": ["structure search with the learned potential PET-MAD and D3 (126 atoms): 436 s on 16 vCPUs (AMD EPYC).", "r²SCAN+rVV10 relaxation of the stack in our DFT code (105 atoms): 1,743 s on 16 vCPUs (AMD EPYC).", "r²SCAN+rVV10 gating of the stack with frozen ions in our DFT code, 2 runs (105 atoms): 402 to 510 s each on 16 vCPUs (AMD EPYC).", "r²SCAN+rVV10 dielectric response of the bulk crystal in our DFT code (14 atoms): 50 s on 16 vCPUs (AMD EPYC)."]}